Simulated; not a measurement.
{"material": "amorphous SiO₂/largely crystalline HfO₂ with an oxide layer of 50% Cs and 50% Tl", "family": "dipole layers between amorphous silica and largely crystalline hafnia", "design": {"dopant": "Tl", "codopant": "Cs", "share": 50}, "added_cations_1e14_per_cm2": {"Cs": 3.63, "Tl": 3.63}, "method": "Learned potentials made this structure. NEP89 quenched the two films, and PET-MAD relaxed them, and then, with every mass set to 25 u, melted the middle of the stack at 5000 K, held it at 3200 K for 4.5 ps, cooled it to 1400 K in 9 ps and then to 100 K, and relaxed it. r²SCAN in our DFT code at 500 eV (PAW, Γ point, dipole correction) then relaxed it for up to 12 steps, towards 0.12 eV/Å. Atoms tagged 0 stayed where the potentials put them, and those tagged 2 moved as one body. The undoped stacks' and crystalline oxides' values were calculated beforehand in our DFT code, with the same PAW files. A threshold shift is the vacuum step of a blank, which is the same stack with a layer of HfO₂, less this stack's.", "check_against_measurements": {"summary": "This method missed its check against measured shifts twice. At first, against the stack with no layer, only three of La, Al, Y, Mg and Sc had the right sign, where four were asked. The blank was brought in after that, and Ti, Ta, Sr and three lanthanides were tried, the last with Y standing in for them in the melt. Differences between layers were then 0.32 V off (root mean square), where 0.25 was allowed and predicting no change gives 0.44. Against the blank, ten of the 11 shifts were too negative, and two of the three measured as positive weren't reproduced. The most negative shift was about twice the largest reported for it, and for the four new elements with negative measured shifts, differences were no better than predicting none. So the check supports a large change's direction, and not its size. Most measured doses are unknown, and two values are inferred from abstracts. The other elements, and the gap, thickness and energy, are unchecked.", "properties": {"threshold shift": {"bar": "missed, with differences between layers 0.32 V off, where 0.25 was allowed and predicting no change gives 0.44, and two of three measured positive shifts not reproduced", "least_change_taken_as_resolved": "0.75 V"}}}, "limits": "There is no silicon channel, gate metal or fixed charge, and the layer was put at the interface by hand. The potentials have no explicit long-range electrostatics. PET-MAD's energies favour large dipoles more than r²SCAN's do, so it probably exaggerates differences between layers. The slab's free faces can set its gap. The melt's height is fixed by an assumed volume for each oxide, which the added thickness mostly repeats.", "zero_of_the_shifts": "The blank only adds HfO₂ to HfO₂, which should shift nothing, yet its vacuum step lies 0.26 ± 0.05 V from that of the stack with no layer, for an unknown cause. So the zero of these shifts is unsure by about that much, and those from the blank were mostly more negative than the measured ones.", "cells": 122, "threshold_shift_V": {"mean": -1.722, "standard_error": 0.103}, "added_thickness_angstrom": {"mean": 3.37, "standard_error": 0.03}, "slab_gap_r2SCAN_plus_HSE06_opening_eV": {"mean": 3.529, "standard_error": 0.073}, "energy_per_cation_from_crystalline_oxide_eV": {"mean": -1.212, "standard_error": 0.031}, "single_cells_shifts_V": [-1.87, -0.83, -1.38, -1.94, -3.57, -1.56, -0.46, -2.68, -1.3, -1.88, -1.75, -2.16, -0.54, -4.53, -2.52, -1.51, -0.88, 0.25, -3.19, -0.24, -0.73, -1.54, -1.46, -3.44, -2.66, -2.07, -0.74, -1.06, -1.92, 1.04, -1.32, -3.58, -2.13, -2.96, -1.39, -0.47, -2.03, -1.41, -1.08, -2.91, -0.63, -1.33, -2.15, -3.17, -0.98, -1.18, -2.23, -0.79, -1.03, -1.04, -1.85, -1.99, -2.39, -2.46, -1.63, -1.17, -4.33, -2.06, -1.9, -0.73, -2.72, -2.16, -1.47, -0.5, -0.61, -2.15, -1.58, -2.08, -1.29, -2.7, -1.77, -3.01, -1.2, -1.16, -1.78, -1.62, -4.28, -3.34, -2.29, -0.91, -2.19, -1.41, 0.38, 0.55, -3.12, -1.53, -1.61, -2.51, 0.73, -0.15, -2.25, -1.81, -4.44, -1.41, -3.15, -3.59, -4.35, -1.07, -0.84, -1.33, -0.81, -1.62, -3.13, -1.12, -1.74, -1.76, -0.0, -2.05, -1.44, -0.11, -1.99, 0.6, -3.96, -1.08, -1.43, -2.89, -2.35, -0.83, -0.06, -1.61, -0.08, -3.43], "report": "Means over 122 cells, each ± its standard error. Learned potentials melted, quenched and relaxed them, and r²SCAN relaxed their middles further.\nLeft out: 4 because an atom of the melt reached an outer face; 2 because the gap was under 0.2 eV.\nThreshold shift from the blank: −1.72 ± 0.10 V. Single cells scatter by 1.14 V, with quartiles of −2.28, −1.61 and −1.05 V.\nThat is a dipole of −0.63 ± 0.04 D for each added cation, counted positive where the hafnia's side is positive.\nFrom the stack with no layer, the shift would be −1.46 ± 0.11 V. The check against measurements didn't settle which zero is better.\nFormal ionic charges on the same atoms, with no electronic screening, would give −4.70 ± 0.53 V from the blank.\nIn 4 of the cells, HSE06 at fixed atoms moves the shift by −0.02 ± 0.02 V. That isn't included.\nNo measured shift was compared for Cs.\nNo measured shift was compared for Tl.\nCs: effective coordination number 5.3, with Cs–O bonds of 3.09 Å. Of its oxygens, 57% also bind Si and 48% Hf. Its depths have a standard deviation of 1.9 Å.\nTl: effective coordination number 3.0, with Tl–O bonds of 2.51 Å. Of its oxygens, 31% also bind Si and 72% Hf. Its depths have a standard deviation of 1.8 Å.\nAgainst the stack with no layer, Si–O–Si bridges change by +2.2 ± 0.2 a cell, and oxygens on just one Si by −4.2 ± 0.3. Against the blank, whose HfO₂ itself opens about two bridges, they change by +4.2 ± 0.2 and −8.3 ± 0.3.\nThickness added to the stack with no layer: +3.37 ± 0.03 Å. The melt was held 3.23 Å taller, by an assumed 44.5 Å³ for each added cation with its oxygen, so this thickness mostly repeats an input.\nGap of the whole slab: 3.53 ± 0.07 eV, against 5.09 in the blank. It is r²SCAN's mean of 2.86 eV, plus the 0.67 eV that HSE06 adds in 4 of the cells.\nIn r²SCAN the highest filled state lies 67% on O, 27% on Tl, with 5% in the two unmelted outer layers. In r²SCAN the lowest empty state lies 43% on O, 33% on Tl, 10% on Si, 8% on Hf, 6% on Cs, with 25% in the two unmelted outer layers. A state's shares are as our DFT code divides it among the atoms, and another division would give other shares.\nEnergy to take in a cation from Cs₂O (space group 166, relaxed in r²SCAN in VASP) and Tl₂O (space group 166, at its PBEsol structure): −1.21 ± 0.03 eV. It includes what the fast quench leaves in the glass.\nr²SCAN's root mean square force on the melted atoms was 0.37 eV/Å before it relaxed them. The largest force left in a cell has a median of 0.10 eV/Å, and is at most 3.27.", "run_times": ["melt and quench of 2 cells with the learned potential PET-MAD, 64 runs (156 atoms): 1,880 to 4,487 s each on 4 vCPUs (AMD EPYC, Intel Xeon).", "r²SCAN relaxation in our DFT code, 124 runs (156 atoms): 123 to 1,184 s each on 16 vCPUs (AMD EPYC, Intel Xeon).", "HSE06 single point in our DFT code, 4 runs (156 atoms): 455 to 1,571 s each on 16 vCPUs (AMD EPYC, Intel Xeon)."]}